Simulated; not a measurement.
{"formula": "La2RuCu", "space_group": "Fm-3m", "property": "optical response and colour of a metal", "method": {"name": "r²SCAN", "program": "dft", "known_error": "In our tests on 21 metals, its reflectance near 633 nm missed the measured one by 4 percentage points in the median, but by 19 to 28 in copper, TiN and AuAl₂, and in an earlier test by 38 in VN."}, "notes": ["The spectrum is that of independent particles, without local fields or spin–orbit coupling. The free electrons' damping isn't calculated, but taken as 0.1 eV. The transitions between bands are smeared by 0.1 eV, and their lifetimes, which would smooth peaks and dips, are left out.", "A reflectance is a flat surface's at normal incidence, and the colour is that of its mirror reflection in daylight. They and ε are means over polarisations. The film is free-standing and has that mean ε, and the sunlight is AM1.5G. The sphere is far smaller than the wavelength, and a value for a range is a mean over photon energy. The dip is the lowest clear local minimum from 390 to 750 nm, and its place is only rough.", "r²SCAN puts the filled d bands of Cu too high, so any transitions from them begin too low, in a true metal by some tenths of an eV. r²SCAN misplaces the f levels of La, so the transitions from or to them are unreliable.", "The lowest plasmon is taken as the first energy at which ε₁ rises through zero with an ε₂ under 2, or under 5 if that zero is sharp. The strongest peak of energy loss can lie far higher. Over 8 eV ε₁ often grazes zero, so the plasmon can be many eV wide, and another zero could have counted. Its energy hasn't been tested against measurement."], "caution": "The crystal's structure or ground state is in some doubt; see the notes after the results.", "structure": {"cell": {"a": 7.171}, "sites": [["La", "8c", 0.25, 0.25, 0.25], ["Ru", "4a", 0, 0, 0], ["Cu", "4b", 0.5, 0.5, 0.5]], "relaxed_in": "r²SCAN", "starting_structure": "a calculated one from the Materials Project"}, "values": {"unscreened_plasma_energy_of_free_electrons_eV": 4.68, "lowest_plasmon_eV": 11.07, "interband_onset_eV": null, "reflectance_percent": {"450 nm": 48, "550 nm": 57, "633 nm": 57, "650 nm": 57}, "permittivity_at_633_nm": {"ε1": -0.49, "ε2": 24}, "dip_in_reflectance": {"wavelength_nm": 460, "reflectance_percent": 46}, "interband_ε2": {"0.5 eV": 15, "0.75 eV": 33, "1 eV": 51, "1.25 eV": 24, "1.5 eV": 23, "2 eV": 24, "3 eV": 20, "5 eV": 7.6}, "plasmonic_quality_−ε1/ε2_at_633_nm": 0.02, "colour_CIELAB": {"L*": 80, "a*": -1, "b*": 6, "C*": 6}, "sunlight_absorbed_by_an_opaque_piece_percent": 41, "daylight_through_a_10_nm_film_percent": 21, "absorption_of_a_small_sphere_in_water_um2_per_um3": {"400 to 700 nm": 13, "700 to 1350 nm": 4.9}, "mean_interband_ε2_from_800_to_2500_nm": 31}, "ground_state": {"method": "r²SCAN", "program": "dft", "energy_above_hull_meV_per_atom": 103, "magnetic_order": "none"}, "notes_on_the_results": {"notes": ["The mean ε₁ first rises through zero at 0.66 eV, but with an ε₂ of 29 that is too damped to count as a plasmon. The lowest zero that is sharp, or has little loss, is the plasmon at 11.07 eV.", "Up to 8 eV, the mean ε₂ of the transitions between bands has local peaks of 52 at 1.0 eV and 20 at 3.0 eV. It is already over 1 at 0.3 eV, the lowest energy that is looked at, so no onset is given. A clear window, in which it stays under 1 just above the plasmon, is looked for only where the plasmon lies under 5 eV.", "Between 0.5 and 5 eV, a small sphere of it in water absorbs with its most prominent peak at 2.61 eV, where its cross-section for each volume is 19 μm² per μm³ and ε is −0.82 + 14i. By 5 eV that cross-section has risen further, to 70. The sphere's plasmon needs ε₁ near −3.5 and a small ε₂.", "The remaining notes are on the crystal's structure and ground state.", "Another structure of this formula, one from OQMD in space group P2_1/m, lies 83 meV per atom below the crystal."]}, "run_times": {"this_property": ["r²SCAN single point with independent-particle optics (4 atoms, 9×9×9 k-mesh, 86 bands, k·p interpolation between the k-points): 37 s on 4 vCPUs (Intel Xeon)."]}}